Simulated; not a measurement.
{"formula": "PdCu3", "space_group": "I4/mmm", "property": "relaxed structure and formation energy", "method": {"name": "r²SCAN", "program": "dft", "known_error": "On alloys and other crystals with few anions or none in our tests, it missed measured formation enthalpies by 0.05 eV per atom and volumes by 1.5% on average. Its competing phases and elements may have used any of our builds. Put on one zero, their energies agreed within 0.13 meV per atom in nine of ten, but about one magnetic run in fifty ended in another state."}, "notes": ["A learned potential took the relaxation's first steps, and DFT finished it. No distortion of lower symmetry was looked for, except any that an order of spins or orbitals brings, so the crystal may be unstable against one.", "The hull is built from a list of measured and predicted phases of these elements, in the same method. Most of those were relaxed by a learned potential and then loosely by DFT, which in a few left the potential's cell as it was.", "In our tests the cohesive energies of 22 transition metals missed by 0.4 eV per atom on average, and a compound carries its elements' errors in proportion.", "The states at the Fermi level are averaged over about 0.1 eV.", "A label such as Cu1 counts that element's sites, in the structure's order.", "The formation energy is relative to fcc Pd (ferromagnetic in r²SCAN, unlike the real metal; the moments lower that metal by about 10 meV per Pd atom) and fcc Cu."], "structure": {"cell": {"a": 3.711, "c": 7.198}, "sites": [["Pd", "2a", 0, 0, 0], ["Cu", "2b", 0, 0, 0.5], ["Cu", "4d", 0, 0.5, 0.25]], "relaxed_in": "r²SCAN", "before_relaxation": {"source": "a calculated one from the Alexandria database", "space_group": "I4/mmm", "cell": {"a": 3.777, "c": 7.215}, "sites": [["Pd", "2a", 0, 0, 0], ["Cu", "2b", 0, 0, 0.5], ["Cu", "4d", 0, 0.5, 0.25]]}}, "values": {"formation_energy_eV_per_atom": -0.09, "energy_above_hull_meV_per_atom": 12, "cohesive_energy_eV_per_atom": 4.04, "band_gap_eV": 0.0, "states_at_fermi_level_per_eV_per_atom": 0.31, "unenhanced_sommerfeld_coefficient_mJ_per_K2_per_mol_of_atoms": 0.73, "density_g_per_cm3": 9.95, "volume_Å3_per_atom": 12.39, "magnetic_order": "none", "dimensions_of_bonding": 3, "is_polar": false, "nearest_neighbours_Å": {"Cu–Cu": 2.58, "Pd–Cu": 2.58}, "neighbours": {"Pd": "12 Cu (8 at 2.58 and 4 at 2.62 Å) [cuboctahedron]", "Cu1": "8 Cu at 2.58 Å and 4 Pd at 2.62 Å [cuboctahedron]", "Cu2": "4 Pd at 2.58 Å and 8 Cu (4 at 2.58 and 4 at 2.62 Å) [cuboctahedron]"}, "shortest_distances_of_other_pairs_Å": {"Pd–Pd": 3.71}, "lowest_mixture_of_other_formulas": [{"formula": "Pd3Cu7", "space_group": "C2/m", "share_of_atoms": 0.625, "formation_energy_eV_per_atom": -0.103, "structure_is_from": "OQMD"}, {"formula": "PdCu5", "space_group": "Cmmm", "share_of_atoms": 0.375, "formation_energy_eV_per_atom": -0.062, "structure_is_from": "Alexandria"}], "energy_above_that_mixture_meV_per_atom": -2}, "measured": ["Measured on Cu3Pd (Fm-3m): Sommerfeld coefficient 0.77 mJ/(K²·mol of atoms) (disordered).", "Measured on Cu3Pd (disordered fcc (A1), Fm-3m): Sommerfeld coefficient 0.77 mJ/(K²·mol of atoms).", "Measured on Cu3Pd (Fm-3m): band gap 0 eV (a metal, no gap).", "Measured on Cu3Pd (P4/mmm): volume 12.50 Å³/atom (diffraction)."], "notes_on_the_results": {"notes": ["The crystal lies 12 meV per atom above another structure of this formula, one from the Materials Project in space group P4/mmm. That structure has a formation energy of −0.102 eV per atom and 12.4 Å³ per atom, and is listed with 28 atoms in its primitive cell. On its own mesh of k-points, that structure's gap is zero in r²SCAN. The Materials Project or the COD lists a sample in that space group.", "No lower state came from starting with parallel spins."]}, "run_times": {"relaxation_and_ground_state": ["The learned potential PET-MAD, first guess at the structure, which DFT may not use (4 atoms): 11 s on 4 vCPUs (AMD EPYC).", "r²SCAN single point, 4 runs (4 atoms): from 6 s (200 k-points, spin-polarised) to 9 s (800 k-points, spin-polarised, light settings) on 4 vCPUs (Intel Xeon), summing to 29 s.", "r²SCAN relaxation (4 atoms, 800 k-points, 6 steps): 12 s on 4 vCPUs (Intel Xeon).", "r²SCAN relaxation (4 atoms, 4,500 k-points, 6 steps): 16 s on 16 vCPUs (Intel Xeon).", "r²SCAN single point with band energies (4 atoms, 864 k-points, bands at 392 k-points): 17 s on 4 vCPUs (Intel Xeon).", "Together these used 8.9 vCPU-minutes."]}}